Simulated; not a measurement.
{"material": "amorphous Ge₂₁Si₁₉Te₆₀", "family": "selector and phase-change alloys", "design": {"base": "Te", "second": "Si", "second_percent": 19, "third": "Ge", "third_percent": 21, "fourth": null, "fourth_percent": 0}, "nominal_atomic_percent": {"Ge": 21.0, "Si": 19.0, "Te": 60.0}, "method": "One cell of this glass, which learned potentials quenched from the melt and DFT then relaxed. One cell's values scatter about the glass's. The melts were cooled under a load, which was chosen to bring six trial glasses near their measured densities. So fast a quench leaves more disorder than a real glass has, and the composition may really crystallise or unmix. VASP then calculated the cells in r²SCAN+rVV10 at one k-point, without spin. A cell counts as relaxed if no force is over 0.15 eV/Å. A learned potential proposes how the ions follow a strain or a field, and directions in which it slides are pinned. That can leave one cell's modulus a fifth too high. The moduli are Voigt's averages, an upper bound. Neighbours are counted within 0.4 Å of the sum of their covalent radii but not across four-membered rings, and their means are over the atoms. The mean bond length averages each kind of bond's median. The formation energy is from the elements' crystals and molecules, whose runs had their own cutoff and k-meshes, with no correction. The electrons' responses are plain r²SCAN's. The spectrum is of independent electrons on a finer mesh, with the empty bands raised by HSE06's shift. Tauc's line is fitted where α is 100,000 to 400,000 per cm. The index is at 1550 nm, from that spectrum alone. The index leaves out the defects' absorption, below the Tauc gap or under 0.25 eV in r²SCAN. A nearly gapless cell's index can be a fifth from the others'.", "check_against_measurements": {"summary": "Against measurements on chalcogenide films and glasses, this method's mean error, and its root-mean-square error in a change, were: density 3% low and 4% (32 cases, and 1 with no value); Young's modulus 14% low and 20% (32 cases); index 7% high and 11% (18 cases); dielectric constant κ 4% high and 24% (8 cases, and 2 with no value); Tauc gap 22% low and 29% (27 cases). Over amorphous materials of all sorts, they were 1% high and 2% for 50 bond lengths, and 1% high and 13% for 53 coordination numbers. Between like materials the Tauc gap did no better than predicting no change. There were too few cases to judge dielectric constant κ. No formation energy or thermal conductivity was compared.", "properties": {"density": {"bar": "met", "least_change_taken_as_resolved": "10%"}, "Young's modulus": {"bar": "missed, with an error in a change of 20%, against a bar of 13% and 44% for predicting no change", "least_change_taken_as_resolved": "22%"}, "refractive index": {"bar": "missed, with an error in a change of 11%, against a bar of 3.5% and 22% for predicting no change", "least_change_taken_as_resolved": "13%"}, "mean bond length": {"bar": "missed, with an error in a change of 2.7% among films, against a bar of 2% and 22% for predicting no change", "least_change_taken_as_resolved": "4%"}, "mean coordination number": {"bar": "missed, with an error in a change of 13% (15% among films), against a bar of 10% and 69% for predicting no change", "least_change_taken_as_resolved": "17%"}}, "failed": {"Tauc gap, between like materials": "an error in a change of 29%, against a bar of 9% and 24% for predicting no change"}}, "atoms_in_the_cell": {"Ge": 21, "Si": 19, "Te": 60}, "density_g_per_cm3": 4.835, "youngs_modulus_gpa": 22.398, "mean_coordination": 2.78, "mean_bond_length_angstrom": 2.609, "formation_energy_ev_per_atom": 0.033, "bulk_modulus_gpa": 16.348, "shear_modulus_gpa": 8.807, "failures": [], "structure_from_the_learned_potential": {"cubic_cell_side_angstrom": 14.911, "positions_angstrom": {"Ge": [[3.599, 7.137, 7.093], [13.887, 9.213, 2.051], [6.324, 3.423, 13.899], [10.9, 8.905, 7.508], [7.56, 6.03, 2.743], [2.024, 10.811, 0.962], [0.57, 9.423, 9.475], [10.402, 9.021, 0.32], [0.553, 5.251, 10.592], [11.516, 4.426, 10.023], [4.863, 5.508, 10.458], [3.326, 13.57, 11.199], [0.062, 1.661, 10.437], [6.916, 9.767, 13.247], [7.578, 11.232, 7.751], [10.678, 0.426, 11.512], [7.255, 14.55, 6.221], [7.11, 6.141, 11.522], [7.89, 1.804, 10.772], [1.191, 12.902, 9.964], [10.033, 3.053, 4.3]], "Si": [[4.424, 9.579, 4.269], [3.631, 2.072, 9.376], [8.812, 7.537, 10.51], [14.44, 1.53, 3.089], [2.18, 8.914, 4.091], [13.656, 3.321, 1.844], [5.667, 2.394, 2.016], [6.547, 2.098, 4.152], [12.622, 0.052, 0.169], [2.531, 3.06, 1.907], [13.562, 0.643, 5.072], [11.58, 6.436, 2.293], [9.887, 12.335, 14.1], [3.199, 8.739, 0.939], [4.562, 10.485, 12.937], [3.522, 2.237, 11.677], [10.93, 8.207, 3.69], [12.904, 7.597, 10.436], [5.031, 3.815, 8.687]], "Te": [[13.507, 3.452, 11.719], [1.706, 7.213, 2.262], [13.103, 4.97, 3.685], [4.972, 0.99, 5.743], [11.738, 2.444, 0.489], [0.795, 14.341, 5.643], [3.745, 0.957, 1.177], [7.016, 12.103, 5.144], [12.962, 14.243, 12.719], [1.549, 2.613, 4.2], [10.933, 6.692, 11.784], [0.722, 3.958, 0.367], [5.465, 8.892, 2.046], [13.263, 2.521, 6.775], [10.932, 14.024, 9.123], [14.09, 14.495, 9.128], [11.52, 10.591, 13.348], [3.265, 8.334, 13.376], [5.674, 1.153, 12.453], [14.812, 14.546, 1.453], [4.056, 4.625, 6.503], [14.706, 7.492, 12.096], [7.758, 2.005, 0.735], [8.275, 9.955, 10.969], [12.847, 7.316, 0.338], [3.285, 4.645, 12.39], [8.018, 11.055, 0.37], [7.108, 7.229, 13.891], [4.492, 4.664, 2.071], [10.674, 13.683, 1.182], [11.386, 10.397, 2.54], [8.603, 0.599, 4.079], [4.213, 12.081, 4.565], [4.279, 14.634, 8.872], [8.518, 8.057, 4.264], [11.828, 13.837, 4.953], [13.373, 5.915, 8.613], [1.274, 11.222, 3.512], [10.009, 11.103, 6.573], [1.423, 2.934, 8.556], [1.254, 7.877, 6.18], [1.519, 0.991, 12.527], [8.489, 4.026, 12.313], [12.479, 9.881, 9.436], [3.747, 12.311, 14.535], [10.57, 2.848, 6.942], [7.643, 4.272, 4.944], [14.549, 10.787, 14.894], [8.08, 13.891, 8.771], [13.997, 12.282, 6.45], [3.297, 7.447, 9.663], [5.619, 8.524, 6.211], [0.151, 11.088, 11.492], [9.672, 5.184, 1.346], [12.465, 7.944, 5.675], [1.6, 11.401, 7.825], [8.698, 13.702, 12.4], [4.459, 11.152, 10.545], [7.428, 3.201, 8.501], [9.081, 7.079, 8.068]]}}, "structure_relaxed_by_dft": {"cubic_cell_side_angstrom": 14.943, "positions_angstrom": {"Ge": [[3.615, 7.103, 7.182], [13.868, 9.242, 2.108], [6.301, 3.283, 13.907], [11.03, 8.842, 7.554], [7.514, 6.022, 2.763], [2.022, 10.827, 1.03], [0.641, 9.481, 9.474], [10.351, 9.019, 0.309], [0.515, 5.287, 10.723], [11.467, 4.518, 9.992], [4.912, 5.432, 10.499], [3.255, 13.584, 11.31], [14.919, 1.771, 10.521], [6.899, 9.761, 13.253], [7.742, 11.249, 7.815], [10.729, 0.545, 11.599], [7.276, 14.468, 6.185], [7.137, 6.125, 11.528], [7.961, 1.781, 10.849], [1.058, 12.967, 10.108], [10.1, 3.074, 4.051]], "Si": [[4.429, 9.547, 4.386], [3.561, 2.056, 9.431], [8.824, 7.535, 10.504], [14.514, 1.573, 3.006], [2.18, 8.881, 4.175], [13.717, 3.338, 1.742], [5.719, 2.372, 2.015], [6.583, 2.046, 4.155], [12.681, 0.035, 0.126], [2.556, 3.148, 1.818], [13.611, 0.761, 5.003], [11.543, 6.437, 2.228], [9.933, 12.324, 14.03], [3.203, 8.752, 1.037], [4.536, 10.5, 13.036], [3.494, 2.214, 11.725], [10.925, 8.183, 3.679], [12.986, 7.668, 10.57], [5.066, 3.724, 8.745]], "Te": [[13.376, 3.513, 11.791], [1.713, 7.187, 2.341], [13.031, 4.915, 3.598], [5.054, 0.926, 5.816], [11.789, 2.429, 0.431], [0.793, 14.408, 5.545], [3.754, 1.026, 1.109], [7.047, 12.022, 5.186], [12.955, 14.238, 12.703], [1.571, 2.722, 4.102], [10.951, 6.694, 11.821], [0.757, 4.11, 0.307], [5.479, 8.891, 2.147], [13.391, 2.677, 6.681], [11.246, 14.318, 9.161], [14.147, 14.665, 9.015], [11.526, 10.51, 13.334], [3.24, 8.351, 13.513], [5.669, 1.048, 12.391], [14.863, 14.583, 1.409], [4.095, 4.602, 6.562], [14.8, 7.592, 12.228], [7.784, 1.892, 0.728], [8.174, 9.932, 10.918], [12.856, 7.372, 0.316], [3.402, 4.607, 12.522], [8.047, 11.084, 0.312], [7.145, 7.221, 13.901], [4.576, 4.683, 2.05], [10.734, 13.662, 1.102], [11.364, 10.405, 2.55], [8.605, 0.491, 4.08], [4.195, 12.052, 4.644], [3.962, 14.613, 8.841], [8.506, 8.079, 4.204], [11.876, 13.947, 4.966], [13.478, 5.999, 8.728], [1.308, 11.221, 3.597], [10.142, 11.073, 6.596], [1.388, 3.07, 8.667], [1.269, 7.882, 6.293], [1.435, 1.047, 12.597], [8.499, 4.015, 12.368], [12.679, 9.943, 9.428], [3.747, 12.335, 14.628], [10.699, 3.175, 6.659], [7.709, 4.223, 4.917], [14.584, 10.868, 0.063], [8.095, 13.96, 8.638], [13.981, 12.425, 6.477], [3.205, 7.281, 9.735], [5.628, 8.554, 6.37], [14.86, 11.079, 11.514], [9.61, 5.191, 1.306], [12.498, 7.842, 5.63], [1.59, 11.536, 7.932], [8.751, 13.723, 12.336], [4.409, 11.159, 10.637], [7.455, 3.079, 8.538], [9.14, 7.012, 8.085]]}}, "run_times": ["melt and quench on a learned NEP in LAMMPS, and an anneal on PET-MAD-S 1.6, 6 runs (100 atoms): 782 to 1,373 s each on 4 vCPUs (AMD EPYC, Intel Xeon).", "r²SCAN+rVV10 relaxation in VASP, 6 runs (100 atoms): 606 to 1,605 s each on 16 vCPUs (AMD EPYC, Intel Xeon).", "r²SCAN response to a field in VASP, with no result: 95 s on 16 vCPUs (AMD EPYC).", "r²SCAN+rVV10 elastic constants in VASP, 6 runs (100 atoms): 900 to 1,460 s each on 16 vCPUs (AMD EPYC).", "HSE06 levels in VASP, 4 runs (100 atoms): 142 to 228 s each on 16 vCPUs (AMD EPYC).", "r²SCAN optical spectrum in VASP, 4 runs (100 atoms): 559 to 909 s each on 16 vCPUs (AMD EPYC).", "r²SCAN response to a field in VASP, 3 runs (100 atoms): 1,822 to 5,037 s each on 16 vCPUs (AMD EPYC, Intel Xeon).", "r²SCAN+rVV10 force constants in VASP, 3 runs (100 atoms): 587 to 837 s each on 16 vCPUs (AMD EPYC, Intel Xeon)."]}